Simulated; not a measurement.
{"film": "amorphous In–Ga–Sn–Zn oxide (In:Ga:Sn:Zn = 2:1:1:2)", "defect": "one H in an oxygen vacancy", "series": "Single H atoms in oxygen vacancies in amorphous In–Ga–Sn–Zn oxide (In:Ga:Sn:Zn = 2:1:1:2), from site to site", "method": "Plane-wave PAW DFT in our DFT code, at the one k-point (¼, ¼, ¼) and at the film's own fixed lattice. r²SCAN found the structures, with the middle of a smooth cutoff at 330 eV in the searches and then at 540 eV. HSE06, DD-PBE0 and HISS are single points at those structures, at 510 eV. DD-PBE0 has 1/ε∞ = 0.259 of exact exchange, by the film's calculated ε∞, and HISS is a double range-separated hybrid. An even number of electrons was relaxed without spin, and then tested for a lower magnetic state in r²SCAN, but in the hybrids only at saddles with a narrow gap. \"HSE06, relaxed\" is no single point, but has each structure converged again in HSE06. At each charge DFT relaxed starting structures about the site, and for a full shell that stayed there a learned potential proposed more. The lowest form at the site was taken, which needn't be the lowest in the cell. Where hops were searched, it then settled, step by step, into any lower minimum that it reaches with its electrons kept, either over less than 0.2 eV or, if that minimum is no hop away, by a way no higher than its lowest hop. Values are for the settled form unless they say otherwise. Only forms with the H on metal were searched, and a hydroxyl beside trapped electrons may lie lower, as one did by 1.1 eV in r²SCAN in a cell of amorphous SnO₂. Further electrons count as the defect's if a metal within 4.2 Å of the H has a good share of them, so their trap may be a new bond beside it. Some starts at −1 moved metals, an O or the H by 1 to 3 Å to make room for one, and how fast such a form arises is unknown. The learned potential followed up only the first round of those starts, and only where that gave a new or lower form. A formation energy has the Fermi level at the conduction edge, counts O from ½O₂ and H from ½H₂ at rest, and has Kumagai and Oba's correction for a charge's images. A level (q/q′) is the Fermi level at which those charges tie. Levels are counted from the same method's conduction edge in the perfect cell, with its atoms at rest, so a negative one is in the gap and a positive one in the band. That edge is at Γ, from a 2×2×2 mesh. Electrons that spread over more than a quarter of the atoms are the band's, and give no value. Atoms' shares and charges, lengths and harmonic wavenumbers are r²SCAN's. A free energy adds the ideal gas and three modes for each atom that comes or goes, and no other change in the film's vibrations or edges. To see whether the glass itself had relaxed, each full shell's form was undone, with any missing O put back in the best of up to 25 holes. A form one hop away wasn't, and may include such a gain. It's the end of one of the lowest few hops, and others may end lower. A metal counts as bonded to O and to H within 2.65 and 2.45 Å for In, 2.35 and 2.2 Å for Ga, 2.6 and 2.35 Å for Sn and 2.5 and 2.25 Å for Zn. A bond to O is broken or made if it passes that by 0.15 Å on both sides. Coordinates are in Å from the O, the vacant site, the H or the middle of two H.", "film's_making": "The film is modelled by 6 cubic and periodic cells of 145 atoms, with no surface and no hydrogen of their own. They're fully oxidised (In at +3, Ga at +3, Sn at +4, Zn at +2), so no cation dopes them, and they have no carriers. A learned potential cooled each from a melt, at 30 K/ps from 1,900 to 700 K, at no pressure. Its cations began mixed at random, and cells so small can't show whether they would separate. 1 more of this film's cells was dropped for beginning to crystallise. r²SCAN relaxed the cells to zero pressure, though a cube keeps a shear stress, mostly of 1 to 2 GPa, and aged them: it put a vacancy (neutral, and +2) or a proton at each O, or a hydride beside each metal atom, relaxed, undid that and relaxed again, and kept forms that were over 0.04 eV lower with no O–O or metal–metal bond. A wider search can still find lower ones. A sputtered or ALD film isn't made so, and its structure may differ.", "known_errors": "A random sample of defects was repeated, across some tens of amorphous oxides of In or Sn with various other cations. At the same structures, 34 r²SCAN levels differed in VASP by 0.03 eV, and 70 formation energies by 0.05 (root mean squares; 2 and 4% of the gap). From each method's conduction edge, 136 levels lay on average 0.53 eV higher in r²SCAN than in the RPA with G₀W₀'s edge, and 0.38 higher in HSE06 (20 and 14% of G₀W₀'s gap). DD-PBE0's and HISS's differed from the RPA's by 2 and 4% of it (root mean squares), though their gaps are 19 and 23% wider. None of those was a one-electron level, or that of a hydroxyl's own search. The following tests are of the same methods in amorphous In–Ga–Zn oxides, and not in this film. At 34 sites r²SCAN's search was repeated with twice the effort and another seed. Of their 60 forms, 49 kept their energy within 0.05 eV. Seven came out lower, by up to 0.4 eV (about 30% of r²SCAN's gap), and four higher, by up to 0.75. Forms in five compositions were relaxed again in cells eight times as large, in r²SCAN at the lower cutoff and with no new search. Some bare vacancies then gave their electrons to the band, and fell by 0.4 to 1.5 eV (30% of r²SCAN's gap or more), so the small cell can hold forms that a film wouldn't. They were all three neutral ones whose filled level lay within 0.3 eV of the conduction edge, three of 13 from there to 0.7, and seven of nine at +1 within 0.6, but none of 13 deeper forms. With electrons kept at the defect, 39 levels moved by 0.05 eV (root mean square; 4% of that gap), and 81 formation energies by 0.06, but 20 others, in which more than five atoms move over 0.5 Å, by 0.18 (15%). Those tests were made before starts that rearrange the film were added at −1. With about twice the starts, that form's energy then stayed within 0.05 eV at 11 of 16 sites, fell at two, by up to 0.7 eV (about half of r²SCAN's gap), and rose at three, by up to 0.5. In cells eight times as large, 20 forms with two electrons trapped beside one H were relaxed again too. Five of the nine whose filled level lay over r²SCAN's conduction edge or within 0.3 eV of it gave them to the band, but none of 11 deeper ones. With their electrons kept, their levels moved by 0.05 eV (root mean square; 3% of r²SCAN's gap).", "lab_check": "Nothing that this method gives for defects in this film has been checked against measurements. Against six measured amorphous oxides with Sn or Mg, HSE06's gaps were on average 31% too narrow, and HISS's and DD-PBE0's 12 and 15% off (root mean squares). What follows is of the same method in oxides of In, Ga and Zn alone. We found no measured thermodynamic level or formation energy of this defect in an amorphous film, so those and their trends with composition are unchecked. In crystalline ZnO, r²SCAN makes H on an O site a shallow donor, as is observed. Five of hydrogen's harmonic wavenumbers in crystalline ZnO and In₂O₃ were 5.3% from measured ones in r²SCAN (root mean square, with the stretches' anharmonicity taken out), which just misses our bar of 5%. This defect's two were 8% low and 5% high. HSE06's gap of amorphous InGaZnO₄ is 21% under measured ones, and DD-PBE0's and HISS's are 8 to 9% over.", "cell": {"atoms": "In20 Ga10 Sn10 Zn20 O85", "side_Å": 12.18, "film's_density_g/cm³": 6.36}, "site": "cell 4, site 74 (In2GaZn), an O that was chosen at random, apart from its cell's others", "that_O_in_the_perfect_film": {"its_metals_(and_how_many_O_each_has)": "Ga at 1.87 Å (4 O), Zn at 2.11 Å (5 O), In at 2.28 Å (6 O), In at 2.57 Å (6 O)", "Bader_charge_e": -1.29, "electron's_potential_energy_over_the_mean_at_O_eV": 0.26, "atoms_within_3.5_Å_xyz": "O 0.00 0.00 0.00; Ga 0.35 -1.83 -0.03; Zn 1.21 1.05 1.37; In -0.19 0.50 -2.22; In -2.56 0.19 -0.07; O -1.82 -0.85 -1.81; O -1.73 1.74 -1.38; O 2.71 0.88 -0.40; Zn -0.63 -0.23 2.80; O 2.22 -1.93 0.20; O -0.85 -2.66 1.15; O 1.40 -0.51 2.64; O -2.39 -0.21 1.95; O -0.20 1.74 2.73; O 0.27 -2.89 -1.58; O 1.55 -0.39 -3.07; O 0.40 3.45 0.32"}, "cell's_gap_eV": {"r²SCAN": 1.27, "HSE06": 2.37, "DD-PBE0": 3.15, "HISS": 3.29, "HSE06, relaxed": 2.43}, "calculated_static_permittivity_in_the_correction": 14.9, "charges": [{"charge": "+1", "starting_structures": "28", "hydrogen_is": "H on metal", "hydrogen": [{"nearest_O_Å": 2.588, "its_metals": "Ga at 1.61 Å (3 O), In at 2.13 Å (5 O)", "Bader_charge_e": -0.45}], "from_the_chosen_site_Å": 0.57, "film's_change": {"furthest_move": "Zn by 0.85 Å", "move_over_0.5_Å": "1 Zn and 1 O", "bonds_broken": "1 In–O and 1 Zn–O", "bonds_made": "1 Zn–O"}, "atoms_within_3.5_Å_xyz": "H 0.00 0.00 0.00; Ga 0.28 -1.57 0.26; In -0.54 0.68 -1.95; O -2.12 -0.67 -1.33; O 2.44 1.14 0.07; O 2.13 -1.59 0.52; O -0.65 -2.12 1.74; O -1.97 1.86 -0.85; O 1.27 -0.19 -2.63; O 0.01 -2.72 -1.17; In -3.07 0.35 0.31; Zn -0.82 -0.43 3.02; Zn 1.04 1.77 2.50; O 1.19 -0.17 3.08; In 3.01 -0.26 -1.34; O 0.51 2.73 -1.87; O -2.59 0.01 2.28", "H's_wavenumbers_cm⁻¹": [1676, 877, 684], "formation_energy_eV": {"r²SCAN": 2.59, "HSE06": 2.52, "DD-PBE0": 2.87, "HISS": 3.05, "HSE06, relaxed": 2.56}, "of_which_the_images'_correction_in_r²SCAN_eV": 0.09, "to_add_for_a_free_energy_eV": {"note": "Those two gases can't be in equilibrium together. In H₂, water sets a far lower potential for O, which wasn't calculated."}}, {"charge": "0", "starting_structures": "11, of which 8 gave electrons to the conduction band", "hydrogen_is": "H on metal", "hydrogen": [{"nearest_O_Å": 2.615, "its_metals": "Ga at 1.60 Å (3 O), In at 2.24 Å (5 O)", "Bader_charge_e": -0.46}], "trapped_electrons": {"of_the_highest_filled_level": "In with 4 O has 37% (and gains 0.53 e)"}, "from_the_chosen_site_Å": 0.54, "film's_change": {"furthest_move": "O by 2.22 Å", "move_over_0.5_Å": "5 O and 2 Zn", "bonds_broken": "2 In–O and 3 Zn–O", "bonds_made": "2 In–O and 2 Zn–O"}, "trapped_electrons'_Kohn–Sham_level_eV": {"r²SCAN": -0.19, "HSE06": -0.66, "DD-PBE0": -1.37, "HISS": -1.19, "HSE06, relaxed": -0.65}, "formation_energy_eV": {"r²SCAN": 5.19, "HSE06": 5.06, "DD-PBE0": 5.08, "HISS": 5.35, "HSE06, relaxed": 5.05}}, {"charge": "−1", "starting_structures": "128, of which 82 gave electrons to the conduction band, 3 trapped their charge elsewhere in the film and 3 went to another place or bonding", "hydrogen_is": "H on metal", "hydrogen": [{"nearest_O_Å": 2.589, "its_metals": "Ga at 1.60 Å (3 O), In at 2.18 Å (6 O)", "Bader_charge_e": -0.46}], "trapped_electrons": {"of_the_highest_filled_level": "In with 4 O has 16% (and gains 0.54 e), In with 4 O has 16% (and gains 0.56 e)", "closest_of_those_metals": "In–In at 2.75 Å, against 3.36 in the perfect film"}, "from_the_chosen_site_Å": 0.62, "film's_change": {"furthest_move": "O by 1.28 Å", "move_over_0.5_Å": "3 O, 3 Zn and 1 In", "bonds_broken": "4 In–O and 3 Zn–O", "bonds_made": "1 In–O and 4 Zn–O"}, "atoms_within_3.5_Å_xyz": "H 0.00 0.00 0.00; Ga 0.30 -1.54 0.32; In -0.58 0.49 -2.04; O -2.15 -0.75 -1.24; O 2.17 -1.53 0.55; O 2.40 1.35 0.12; O -1.95 1.80 -0.93; O -0.53 -2.05 1.86; O 1.37 -0.31 -2.47; O 0.05 -2.74 -1.09; In -3.04 0.34 0.36; Zn -0.74 -0.34 3.13; In 3.02 -0.16 -1.15; In 1.41 3.08 -0.33; Zn 1.09 1.84 2.66; O -2.53 0.04 2.33; O 1.33 -0.13 3.19", "H's_wavenumbers_cm⁻¹": [1708, 860, 699], "trapped_electrons'_Kohn–Sham_level_eV": {"r²SCAN": -0.12, "HSE06": -0.72, "DD-PBE0": -1.44, "HISS": -1.26, "HSE06, relaxed": -0.84}, "formation_energy_eV": {"r²SCAN": 5.07, "HSE06": 4.61, "DD-PBE0": 4.29, "HISS": 4.54, "HSE06, relaxed": 4.58}, "of_which_the_images'_correction_in_r²SCAN_eV": 0.08, "to_add_for_a_free_energy_eV": {"note": "Those two gases can't be in equilibrium together. In H₂, water sets a far lower potential for O, which wasn't calculated."}}], "level_(+1/−1)_from_the_conduction_edge_eV": {"r²SCAN": 1.24, "HSE06": 1.05, "DD-PBE0": 0.71, "HISS": 0.74, "HSE06, relaxed": 1.01}, "stable_charge_at_the_conduction_edge,_before_any_hop": {"r²SCAN": "+1", "HSE06": "+1", "DD-PBE0": "+1", "HISS": "+1", "HSE06, relaxed": "+1"}, "those_methods_agree_on_it": true, "formation_energy_of_this_site's_vacancy_with_no_H,_before_any_settling_elsewhere,_by_charge_eV": {"+2": {"r²SCAN": 1.89, "HSE06": 2.15, "DD-PBE0": 2.85, "HISS": 3.21, "HSE06, relaxed": 2.14}, "0": {"r²SCAN": 3.73, "HSE06": 3.5, "DD-PBE0": 3.54, "HISS": 3.94, "HSE06, relaxed": 3.49}}, "energy_of_filling_it_from_H₂,_for_each_H,_with_electrons_at_the_conduction_edge_eV": {"from charge 0 to +1": {"r²SCAN": -1.14, "HSE06": -0.97, "DD-PBE0": -0.67, "HISS": -0.89, "HSE06, relaxed": -0.92}, "from charge +2 to +1": {"r²SCAN": 0.7, "HSE06": 0.38, "DD-PBE0": 0.01, "HISS": -0.16, "HSE06, relaxed": 0.42}}, "notes": ["At charge 0, in r²SCAN, the highest filled level lies over the conduction edge or within 0.6 eV of it, so in a larger cell the band may take its electrons.", "At charge −1, in r²SCAN, the highest filled level lies over the conduction edge or within 0.3 eV of it, so in a larger cell the band may take its electrons.", "At charge −1, a start whose charge was trapped further off, and so doesn't count as this defect's, lay 0.1 eV lower in the search."], "note_on_the_runs": "A run of rough relaxations has up to four, with the time of all and the steps of the longest.", "run_times": ["rough r²SCAN relaxations of a search, in our DFT code, 72 runs (145 atoms): 83 to 1,675 s each on 4 vCPUs (AMD EPYC, AMD EPYC 9755, Intel Xeon).", "relaxations with a learned potential, and not DFT, 2 runs (145 atoms): 6 to 7 s each on one shared H100.", "r²SCAN relaxation and single point, in our DFT code, 6 runs (145 atoms): 179 to 554 s each on 8 vCPUs (AMD EPYC, AMD EPYC 9755, Intel Xeon).", "single points in HSE06, DD-PBE0, HISS, with the search for lower states, in our DFT code, 5 runs (145 atoms): 37 to 96 s each on one H100.", "HSE06 relaxation and single point, in our DFT code, 5 runs (145 atoms): 24 to 48 s each on one H100.", "r²SCAN force constants by finite differences, in our DFT code, 3 runs (145 atoms): 187 to 525 s each on 8 vCPUs (AMD EPYC, Intel Xeon).", "the molecule O₂ in each method, in our DFT code (2 atoms): 82 s on one H200.", "the molecule H₂ in each method, in our DFT code (2 atoms): 61 s on one H200.", "single points in r²SCAN, HSE06, DD-PBE0, HISS, with the search for lower states, in our DFT code (145 atoms): 113 s on one H100.", "single points in HSE06, with the search for lower states, in our DFT code (145 atoms): 35 s on one H100."]}